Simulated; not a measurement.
{"formula": "YNi2Si2", "space_group": "P4/nmm", "property": "relaxed structure and formation energy", "method": {"name": "r²SCAN", "program": "dft", "known_error": "On alloys and other crystals with few anions or none in our tests, it missed measured formation enthalpies by 0.05 eV per atom and volumes by 1.5% on average. Its competing phases and elements may have used any of our builds. Put on one zero, their energies agreed within 0.13 meV per atom in nine of ten, but about one magnetic run in fifty ended in another state."}, "notes": ["A learned potential took the relaxation's first steps, and DFT finished it. No distortion of lower symmetry was looked for, except any that an order of spins or orbitals brings, so the crystal may be unstable against one.", "The hull is built from a list of measured and predicted phases of these elements, in the same method. Most of those were relaxed by a learned potential and then loosely by DFT, which in a few left the potential's cell as it was.", "In our tests the cohesive energies of 22 transition metals missed by 0.4 eV per atom on average, and a compound carries its elements' errors in proportion.", "The states at the Fermi level are averaged over about 0.1 eV.", "A label such as Ni1 counts that element's sites, in the structure's order.", "The formation energy is relative to hcp Y (ferromagnetic in r²SCAN, unlike the real metal; the moments lower that metal by about 40 meV per Y atom), ferromagnetic fcc Ni and diamond Si."], "values": {"formation_energy_eV_per_atom": -0.868, "energy_above_hull_meV_per_atom": 0, "cohesive_energy_eV_per_atom": 5.42, "band_gap_eV": 0.0, "states_at_fermi_level_per_eV_per_atom": 0.5, "unenhanced_sommerfeld_coefficient_mJ_per_K2_per_mol_of_atoms": 1.18, "density_g_per_cm3": 5.95, "volume_Å3_per_atom": 14.65, "magnetic_order": "none", "dimensions_of_bonding": 3, "is_polar": false, "nearest_neighbours_Å": {"Ni–Si": 2.3, "Y–Si": 3.01}, "neighbours": {"Y": "8 Si (4 at 3.01 and 4 at 3.08 Å) and 8 Ni (4 at 3.02 and 4 at 3.08 Å) [1 more Si at 3.60 Å]", "Ni1": "4 Si at 2.31 Å, 4 Ni at 2.78 Å and 4 Y at 3.08 Å", "Ni2": "5 Si (4 at 2.30 and 1 at 2.32 Å) and 4 Y at 3.02 Å", "Si1": "4 Ni at 2.30 Å, 4 Si at 2.78 Å and 4 Y at 3.08 Å", "Si2": "5 Ni (4 at 2.31 and 1 at 2.32 Å) and 4 Y at 3.01 Å [1 more Y at 3.60 Å]"}, "shortest_distances_of_other_pairs_Å": {"Y–Y": 3.93}, "lowest_mixture_of_other_formulas": [{"formula": "YNi3Si2", "space_group": "C2/m", "share_of_atoms": 0.6, "formation_energy_eV_per_atom": -0.774, "structure_is_from": "Alexandria"}, {"formula": "YNiSi2", "space_group": "Cmcm", "share_of_atoms": 0.4, "formation_energy_eV_per_atom": -0.872, "structure_is_from": "the Materials Project"}], "energy_above_that_mixture_meV_per_atom": -55}, "measured": ["Measured on YSi2Ni2 (I4/mmm): volume 14.97 Å³/atom (diffraction)."], "structure": {"origin_choice": 2, "cell": {"a": 3.93, "c": 9.486}, "sites": [["Y", "2c", 0.25, 0.25, 0.2506], ["Ni", "2a", 0.75, 0.25, 0], ["Ni", "2c", 0.25, 0.25, 0.626], ["Si", "2b", 0.75, 0.25, 0.5], ["Si", "2c", 0.25, 0.25, 0.8711]], "relaxed_in": "r²SCAN", "before_relaxation": {"source": "a calculated one from the Alexandria database", "space_group": "P4/nmm", "origin_choice": 2, "cell": {"a": 3.967, "c": 9.501}, "sites": [["Y", "2c", 0.25, 0.25, 0.2501], ["Ni", "2a", 0.75, 0.25, 0], ["Ni", "2c", 0.25, 0.25, 0.626], ["Si", "2b", 0.75, 0.25, 0.5], ["Si", "2c", 0.25, 0.25, 0.8712]]}}, "notes_on_the_results": {"notes": ["Another structure of this formula, a measured one (COD 1537760) in space group I4/mmm, lies 5 meV per atom below the crystal, which counts as a tie, and has nearly the same volume.", "The relaxed crystal is itself among the listed phases, one built by analogy with a form of YPt₂Si₂.", "No lower state came from starting with parallel or opposed spins."]}, "run_times": {"relaxation_and_ground_state": ["The learned potential PET-OMat, first guess at the structure, which DFT may not use (10 atoms): 11 s on 4 vCPUs (AMD EPYC).", "r²SCAN single point, 7 runs (10 atoms): from 8 s (256 k-points, light settings) to 18 s (256 k-points, spin-polarised, light settings) on 4 vCPUs (AMD EPYC), summing to 1.7 min.", "r²SCAN single point, 3 runs (20 atoms, 128 k-points, spin-polarised, light settings): 12 to 18 s each on 16 vCPUs (AMD EPYC), summing to 45 s.", "r²SCAN relaxation (10 atoms, 256 k-points, 5 steps): 17 s on 4 vCPUs (AMD EPYC).", "r²SCAN relaxation (10 atoms, 588 k-points, 4 steps): 11 s on 16 vCPUs (AMD EPYC).", "r²SCAN single point with band energies (10 atoms, 294 k-points, bands at 160 k-points): 6 s on 16 vCPUs (AMD EPYC).", "Together these used 25 vCPU-minutes."]}}